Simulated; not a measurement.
{"formula": "MgIn12Sn3", "space_group": "P4/mmm", "property": "Bader charges", "method": {"name": "r²SCAN, with Bader's analysis of the density", "program": "our DFT code", "known_error": "In our tests on over 100 crystals, our DFT code's and VASP's mean charges of an element differed by 0.01 e in the median, and by about 0.3 e at most, in perchlorates, where our DFT code's match a calculation with all the electrons."}, "notes": ["Sites are numbered by element in the order of the structure's list, and are given only where an element's atoms differ by 0.05 e or more.", "A Bader charge is not an oxidation state: in a salt it's usually smaller, and in an alloy it also counts how the atoms share the space.", "Our own script averages the atoms' charges, and gives any maximum of the density on a bond between two like atoms of a non-metal or metalloid to those atoms.", "Electrons between the atoms, as in an electride, count as an atom's unless the density has a maximum there.", "The values leave out spin–orbit coupling.", "The remaining notes are on the crystal's structure and ground state.", "r²SCAN puts grey tin, the reference for Sn, about 0.1 eV per atom too far below white tin, the metal (against the real difference in Mehl et al., arXiv:2010.07168). So a metal's formation energy can be about 0.1 eV too high for each Sn atom, as our fit to measured intermetallics also finds, with a wide scatter. That changes its energy above the hull only where elemental Sn is a competing phase."], "structure": {"cell": {"a": 4.539, "c": 20.242}, "sites": [["Mg", "1a", 0, 0, 0], ["In", "1c", 0.5, 0.5, 0], ["In", "1d", 0.5, 0.5, 0.5], ["In", "2h", 0.5, 0.5, 0.2444], ["In", "4i", 0, 0.5, 0.1175], ["In", "4i", 0, 0.5, 0.3719], ["Sn", "1b", 0, 0, 0.5], ["Sn", "2g", 0, 0, 0.2434]], "relaxed_in": "r²SCAN", "starting_structure": "a calculated one from the Alexandria database"}, "values": {"mean_charges_e": {"Mg": 1.39, "In": -0.08, "Sn": -0.14}, "charges_of_unlike_sites_e": {"In1": -0.58, "In2": 0.07, "In3": 0.08, "In4": -0.19, "In5": 0.04}, "mean_basin_volumes_Å3": {"Mg": 8.9, "In": 26.8, "Sn": 28.7}}, "ground_state": {"method": "r²SCAN", "program": "our DFT code", "energy_above_hull_meV_per_atom": 69, "magnetic_order": "none"}, "run_times": {"this_property": ["Our DFT code, r²SCAN single point with Bader charges (16 atoms, 512 k-points): 29 s on 16 vCPUs (AMD EPYC)."]}}